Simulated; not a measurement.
{"formula": "C5H6Br2S5", "space_group": "P-1", "property": "electric field gradients and quadrupole couplings", "method": {"name": "r²SCAN+rVV10", "program": "dft", "known_error": "In our tests on 74 crystals, 83 quadrupole couplings of various elements lay typically 10% from the measured ones, and within 25% four times in five, though small ones can be far off."}, "notes": ["The gradients are for atoms at rest. Vzz is the tensor's principal value of largest size. A coupling is the size of eQVzz/h, for the isotope's tabulated quadrupole moment Q (Stone, IAEA, INDC(NDS)-0833, 2021). A site's number counts its element's sites in the structure's order.", "Our tests had no ²H. Where water or a CH₃, NH₃ or NH₄ group turns, a measured coupling is an average, and can be far smaller."], "caution": "Some of these results are doubtful; see the notes after them.", "structure": {"cell": {"a": 6.886, "b": 8.259, "c": 10.577, "alpha": 68.6, "beta": 86.91, "gamma": 89.29}, "sites": [["C", "2i", 0.0834, 0.2481, 0.4978], ["C", "2i", 0.2499, 0.0027, 0.9933], ["C", "2i", 0.2813, 0.131, 0.7326], ["C", "2i", 0.2914, 0.9549, 0.7662], ["C", "2i", 0.3074, 0.6326, 0.7442], ["H", "2i", 0.0354, 0.6766, 0.4799], ["H", "2i", 0.0486, 0.1098, 0.5396], ["H", "2i", 0.1143, 0.2876, 0.3886], ["H", "2i", 0.1606, 0.6038, 0.7912], ["H", "2i", 0.3302, 0.57, 0.6699], ["H", "2i", 0.4173, 0.5872, 0.8197], ["S", "2i", 0.2303, 0.9749, 0.1641], ["S", "2i", 0.2519, 0.201, 0.8675], ["S", "2i", 0.2683, 0.8311, 0.939], ["S", "2i", 0.3057, 0.2873, 0.5686], ["S", "2i", 0.3372, 0.8613, 0.6459], ["Br", "2i", 0.2174, 0.291, 0.1222], ["Br", "2i", 0.2419, 0.6516, 0.245]], "relaxed_in": "r²SCAN+rVV10", "starting_structure": "a measured one from the Crystallography Open Database"}, "values": {"sites": {"C1": {"Vzz_1e21_V_per_m2": 3.18, "asymmetry": 0.07}, "C2": {"Vzz_1e21_V_per_m2": -0.43, "asymmetry": 0.99}, "C3": {"Vzz_1e21_V_per_m2": 1.51, "asymmetry": 0.2}, "C4": {"Vzz_1e21_V_per_m2": -1.74, "asymmetry": 0.27}, "C5": {"Vzz_1e21_V_per_m2": 3.08, "asymmetry": 0.06}, "H1": {"Vzz_1e21_V_per_m2": 2.77, "asymmetry": 0.04, "isotope": "2H", "quadrupole_coupling_size_MHz": 0.192, "highest_NQR_line_MHz": 0.146}, "H2": {"Vzz_1e21_V_per_m2": 2.81, "asymmetry": 0.04, "isotope": "2H", "quadrupole_coupling_size_MHz": 0.194, "highest_NQR_line_MHz": 0.148}, "H3": {"Vzz_1e21_V_per_m2": 2.75, "asymmetry": 0.05, "isotope": "2H", "quadrupole_coupling_size_MHz": 0.19, "highest_NQR_line_MHz": 0.145}, "H4": {"Vzz_1e21_V_per_m2": 2.72, "asymmetry": 0.03, "isotope": "2H", "quadrupole_coupling_size_MHz": 0.188, "highest_NQR_line_MHz": 0.142}, "H5": {"Vzz_1e21_V_per_m2": 2.71, "asymmetry": 0.06, "isotope": "2H", "quadrupole_coupling_size_MHz": 0.188, "highest_NQR_line_MHz": 0.144}, "H6": {"Vzz_1e21_V_per_m2": 2.72, "asymmetry": 0.03, "isotope": "2H", "quadrupole_coupling_size_MHz": 0.188, "highest_NQR_line_MHz": 0.143}, "S1": {"Vzz_1e21_V_per_m2": -28.6, "asymmetry": 0.51, "isotope": "33S", "quadrupole_coupling_size_MHz": 48.0, "highest_NQR_line_MHz": 25.0}, "S2": {"Vzz_1e21_V_per_m2": 17.1, "asymmetry": 0.34, "isotope": "33S", "quadrupole_coupling_size_MHz": 28.8, "highest_NQR_line_MHz": 14.7}, "S3": {"Vzz_1e21_V_per_m2": 18.1, "asymmetry": 0.56, "isotope": "33S", "quadrupole_coupling_size_MHz": 30.4, "highest_NQR_line_MHz": 16.0}, "S4": {"Vzz_1e21_V_per_m2": -26.5, "asymmetry": 0.69, "isotope": "33S", "quadrupole_coupling_size_MHz": 44.5, "highest_NQR_line_MHz": 24.0}, "S5": {"Vzz_1e21_V_per_m2": -23.1, "asymmetry": 0.82, "isotope": "33S", "quadrupole_coupling_size_MHz": 38.7, "highest_NQR_line_MHz": 21.4}, "Br1": {"Vzz_1e21_V_per_m2": 49.2, "asymmetry": 0.03, "Vzz_axis": "towards a neighbouring S", "isotope": "79Br", "quadrupole_coupling_size_MHz": 367, "highest_NQR_line_MHz": 184}, "Br2": {"Vzz_1e21_V_per_m2": 47.4, "asymmetry": 0.05, "Vzz_axis": "towards a neighbouring S", "isotope": "79Br", "quadrupole_coupling_size_MHz": 354, "highest_NQR_line_MHz": 177}}}, "ground_state": {"method": "r²SCAN+rVV10", "program": "dft", "energy_above_hull_meV_per_atom": 149, "magnetic_order": "none"}, "notes_on_the_results": {"notes": ["By Löwdin's projections, Br1's p orbital along the axis of Vzz holds 1.46 electrons, and the two across it 1.93 each on average; Br2's p orbital along the axis of Vzz holds 1.48 electrons, and the two across it 1.93 each on average. These counts move charge from anions to cations, so they compare only between sites with like neighbours, and to about 0.03 electron. In our tests such counts followed large changes of a gradient, but not always those of about 10%.", "Where the asymmetry is near 1, Vzz's sign and axis say little.", "The remaining notes are on the crystal's structure and ground state.", "In our tests on crystals of molecules, so narrow a gap in r²SCAN+rVV10 was typically 25 to 40% narrower than HSE06's, which may itself be too narrow."]}, "run_times": {"this_property": ["r²SCAN+rVV10 single point with electric field gradients (36 atoms, 72 k-points): 18 s on 16 vCPUs (AMD EPYC).", "r²SCAN+rVV10 single point (36 atoms, 72 k-points): 26 s on 16 vCPUs (AMD EPYC).", "Together these used 12 vCPU-minutes."]}}